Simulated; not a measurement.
{"formula": "RhSi2O(PO4)3", "space_group": "P321", "property": "effective masses", "method": {"name": "r²SCAN without spin–orbit coupling or phonons, as the bare bands' conductivity masses, averaged over each edge's carriers at 300 K", "program": "The DFT code and BoltzTraP2 26.3.1"}, "notes": ["A carrier's mass is the harmonic mean over directions.", "The distance to the next band is the least at one k-point, among the states within 0.1 eV of the edge.", "A density-of-states mass gives the effective density of states at 300 K, and can lie under the conductivity mass where a band isn't parabolic.", "Values are capped at 50 mₑ. A heavier mass is only rough, and the interpolation's noise can make it far too light.", "The remaining notes are on the crystal's structure and ground state.", "In our tests on compounds of Rh, Ir, Pd, Pt or Au with oxygen or a halogen, the gap in r²SCAN was typically 30 to 50% narrower than HSE06's, which may itself be too wide."], "caution": "Some of these results are doubtful; see the notes after them.", "values": {"electron_mass_mₑ": 37, "electron_masses_by_direction_mₑ": {"in the ab plane": "over 50", "along c": 14}, "electron_density_of_states_mass_mₑ": 30, "effective_density_of_conduction_states_at_300_K_per_cm3": 4.1e+21, "conduction_bottom_at": "M", "distance_to_the_next_conduction_band_eV": 0.0, "hole_mass_mₑ": 5.9, "hole_masses_by_direction_mₑ": {"in the ab plane": "over 50", "along c": 2.0}, "hole_density_of_states_mass_mₑ": 10, "effective_density_of_valence_states_at_300_K_per_cm3": 8.5e+20, "valence_top_at": "K", "distance_to_the_next_valence_band_eV": 0.08}, "structure": {"cell": {"a": 8.124, "c": 8.752}, "sites": [["Rh", "2c", 0, 0, 0.2455], ["Si", "2d", "1/3", "2/3", 0.1343], ["Si", "2d", "1/3", "2/3", 0.4991], ["P", "3e", 0.2871, 0, 0], ["P", "3f", 0.7193, 0, 0.5], ["O", "2d", "1/3", "2/3", 0.3171], ["O", "6g", 0.0986, 0.8601, 0.3734], ["O", "6g", 0.1029, 0.2438, 0.8775], ["O", "6g", 0.1462, 0.4818, 0.0726], ["O", "6g", 0.153, 0.6755, 0.5693]], "relaxed_in": "r²SCAN", "starting_structure": "a calculated one from the Materials Project"}, "ground_state": {"method": "r²SCAN", "program": "dft", "energy_above_hull_meV_per_atom": 6, "magnetic_order": "none"}, "notes_on_the_results": {"notes": ["Electrons, whose edge lies at M: 190 mₑ in the ab plane and 14.1 along c, with a harmonic mean of 36.8. Their density-of-states mass, with all bands and valleys, is 29.8 mₑ. At the edge's own wavevector, the next band lies 0.01 eV higher. Among the states within 0.1 eV of the edge, that vertical distance falls to zero.", "The valence band comes within 0.02 eV of its top at M too.", "Holes, whose edge lies at K: 130 mₑ in the ab plane and 2.01 along c, with a harmonic mean of 5.85. Their band comes within 0.02 eV of that edge at M, where the gap counts as direct. Their density-of-states mass, with all bands and valleys, is 10.4 mₑ. At the edge's own wavevector, the next band lies 0.16 eV lower. Among the states within 0.1 eV of the edge, that vertical distance falls to about 0.08 eV."], "on_the_method": {"known_error": "We have no test on bands as narrow as its electrons' and holes', whose masses depend strongly on the functional, and whose real carriers often hop as small polarons."}}, "run_times": {"this_property": ["r²SCAN single point with band energies, 5 runs (38 atoms, 18 k-points): from 19 s (bands at 19 k-points) to 2.9 min (bands at 320 k-points) on 16 vCPUs (AMD EPYC), summing to 8.1 min.", "BoltzTraP2, band interpolation and Boltzmann transport (38 atoms, 10 bands, 223 irreducible k-points): 4 s on 4 vCPUs (AMD EPYC).", "Together these used 2.2 vCPU-hours."]}}